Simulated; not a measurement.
{"formula": "Ce3NiS6", "space_group": "Cmc2_1", "property": "magnetic ground state among collinear orders", "method": {"name": "r²SCAN", "program": "dft", "known_error": "On compounds of Ce, Yb and the actinides in our tests, it told rightly whether a magnet has a net moment or is an antiferromagnet in 29 of 41, and gave moments to 30 of 43 that have no magnetic order. Its competing phases and elements may have used any of our builds. Put on one zero, their energies agreed within 0.13 meV per atom in nine of ten, but about one magnetic run in fifty ended in another state."}, "notes": ["The moments are spins alone, and a site's is that within a sphere whose radius is about 0.4 of its atom's shortest bond.", "A label such as Ce1 counts that element's sites, in the structure's order.", "r²SCAN leaves the 4f electron of trivalent Ce at the Fermi level, which can make an insulator a metal. A partly filled 4f shell has several states in r²SCAN, and a calculation can end in one that is up to 0.1 eV per atom above the lowest.", "Plain r²SCAN's moments in the antiferromagnetic metals that we tested were about right where the measured ones are large, but 1 to 2 μB too high where those are about 2 μB or less. Plain r²SCAN also gives moments, small or large, to many metals that have no magnetic order.", "Without a U, r²SCAN can turn an insulating sulfide or selenide with moments into a metal, as r²SCAN did GaV₄S₈ in our tests, though most such metals had no gap in HSE06 either.", "The moment on Ce is the spin alone, without the orbital moment, which opposes the spin and is usually larger."], "caution": "Some of these results are doubtful; see the notes after them.", "values": {"magnetic_order": "antiferromagnetic", "kind_of_order_is_decided_in_this_method": false, "net_moment_μB_per_formula_unit": 0.0, "site_moments_μB": {"Ce1": [0.66, -0.66], "Ce2": [0.74, -0.74], "Ni": [1.39, -1.39], "S1": [0.05, -0.05], "S2": [0.09, -0.09], "S3": [0.04, -0.04], "S4": [0.06, -0.06]}, "list_of_orders": [{"order": "the ground state's order (spins opposed in none of the Ni–Ni pairs at 6.14 Å, all at 6.54 Å, none of the Ce2–Ce2 pairs at 3.95 Å, all of the Ce1–Ce2 pairs at 4.37 Å and none of the Ce1–Ni pairs at 3.67 Å)", "energy_meV_per_magnetic_atom": -2.1}, {"order": "spins opposed in none of the Ni–Ni pairs at 6.14 Å, none at 6.54 Å, all of the Ce2–Ce2 pairs at 3.95 Å, half of the Ce1–Ce2 pairs at 4.37 Å and none of the Ce1–Ni pairs at 3.67 Å", "energy_meV_per_magnetic_atom": -0.6}, {"order": "spins opposed in none of the Ni–Ni pairs at 6.14 Å, none at 6.54 Å, none of the Ce2–Ce2 pairs at 3.95 Å, all of the Ce1–Ce2 pairs at 4.37 Å and none of the Ce1–Ni pairs at 3.67 Å", "energy_meV_per_magnetic_atom": -0.2}, {"order": "Ce opposed to Ni (spins opposed in none of the Ni–Ni pairs at 6.14 Å, none at 6.54 Å, none of the Ce2–Ce2 pairs at 3.95 Å, none of the Ce1–Ce2 pairs at 4.37 Å and all of the Ce1–Ni pairs at 3.67 Å)", "energy_meV_per_magnetic_atom": 0}, {"order": "spins opposed in all of the Ni–Ni pairs at 6.14 Å, all at 6.54 Å, none of the Ce2–Ce2 pairs at 3.95 Å, none of the Ce1–Ce2 pairs at 4.37 Å and half of the Ce1–Ni pairs at 3.67 Å", "energy_meV_per_magnetic_atom": 0.3}]}, "structure": {"cell": {"a": 10.904, "b": 13.412, "c": 6.604}, "sites": [["Ce", "4a", 0, 0.1077, 0], ["Ce", "8b", 0.1824, 0.3957, 0.078], ["Ni", "4a", 0, 0.3068, 0.6179], ["S", "4a", 0, 0.2795, 0.2743], ["S", "4a", 0, 0.4601, 0.774], ["S", "8b", 0.1604, 0.0244, 0.2897], ["S", "8b", 0.1606, 0.2374, 0.7899]], "relaxed_in": "r²SCAN", "starting_structure": "a calculated one from the Alexandria database"}, "ground_state": {"method": "r²SCAN", "program": "dft", "energy_above_hull_meV_per_atom": 54}, "notes_on_the_results": {"notes": ["By their coarse meshes of k-points, the list's energies can be several meV off.", "The magnetic order is undecided, since the lowest states are too close to rank with confidence. One of them has a net moment of 2.6 μB per formula unit, and the values are for another. Ni spins are parallel out to 6.14 Å, and opposed in all of the Ni–Ni pairs at 6.55 Å and in none at 6.60 Å. Ce spins are parallel out to 4.33 Å, and opposed in all of the Ce1–Ce2 pairs at 4.38 Å and in none of the Ce1–Ce1 pairs at 4.39 Å. The spins form alternating (100) layers, 1.5 to 2.0 Å apart.", "This is the lowest state found from 58 collinear starts. The list's distances and energies, per Ce or Ni atom, are from rougher runs with fewer k-points, on the structure relaxed from parallel spins. With the two compared states relaxed and with the full k-points, this state lies 11.3 meV per Ce or Ni atom below the state that parallel spins led to. Some spins of a parallel start turned over by themselves, so there is no relaxed parallel state to compare with. The list leaves out further states, from +0.2 up."]}}